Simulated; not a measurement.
{"formula": "C10H14DyN3O10", "space_group": "P-1", "property": "effective masses", "method": {"name": "r²SCAN+rVV10 without spin–orbit coupling or phonons, as the bare bands' conductivity masses, averaged over each edge's carriers at 300 K", "program": "Our DFT code and BoltzTraP2 26.3.1"}, "notes": ["A carrier's mass is the harmonic mean over directions.", "The distance to the next band is the least at one k-point, among the states within 0.1 eV of the edge.", "A density-of-states mass gives the effective density of states at 300 K, and can lie under the conductivity mass where a band isn't parabolic.", "Real 4f levels, which are left out, can lie within the gap, and then take the place of a band edge.", "Values are capped at 50 mₑ. A heavier mass is only rough, and the interpolation's noise can make it far too light.", "Coordinates of k are in the reciprocal axes of the conventional cell.", "The remaining notes are on the crystal's structure and ground state.", "Dy is calculated as trivalent, with its 4f electrons held in the core, so their moment and levels are left out. Its PAW file is pslibrary's, regenerated with an added f projector that was set by agreement with VASP.", "The gap in r²SCAN+rVV10 is usually too narrow, but the 4f levels that are left out, above all Pr's and Tb's, can really lie inside a wide gap, and make the real one narrower still."], "structure": {"cell": {"a": 8.702, "b": 9.167, "c": 10.938, "alpha": 68.35, "beta": 84.25, "gamma": 68.88}, "sites": [["N", "2i", 0.0659, 0.0899, 0.0981], ["N", "2i", 0.1237, 0.6387, 0.6566], ["N", "2i", 0.2814, 0.146, 0.5618], ["H", "2i", 0.0561, 0.6357, 0.3816], ["H", "2i", 0.1007, 0.0995, 0.8156], ["H", "2i", 0.1797, 0.0269, 0.3579], ["H", "2i", 0.2233, 0.1662, 0.7177], ["H", "2i", 0.2277, 0.4463, 0.445], ["H", "2i", 0.2589, 0.6391, 0.3497], ["H", "2i", 0.2799, 0.7832, 0.7383], ["H", "2i", 0.3577, 0.0793, 0.2976], ["H", "2i", 0.3157, 0.8237, 0.9414], ["H", "2i", 0.3785, 0.8822, 0.4244], ["H", "2i", 0.3834, 0.7359, 0.1549], ["H", "2i", 0.4416, 0.9157, 0.0764], ["H", "2i", 0.4639, 0.2349, 0.7684], ["H", "2i", 0.4866, 0.3875, 0.3561], ["Dy", "2i", 0.0848, 0.3802, 0.8857], ["C", "2i", 0.1806, 0.565, 0.3635], ["C", "2i", 0.2902, 0.0872, 0.4833], ["C", "2i", 0.2903, 0.4175, 0.0886], ["C", "2i", 0.3022, 0.0145, 0.3849], ["C", "2i", 0.3133, 0.4406, 0.2035], ["C", "2i", 0.4005, 0.7251, 0.7871], ["C", "2i", 0.4247, 0.3228, 0.0367], ["C", "2i", 0.4204, 0.7499, 0.902], ["C", "2i", 0.4679, 0.3703, 0.2667], ["C", "2i", 0.485, 0.7833, 0.1381], ["O", "2i", 0.0449, 0.8306, 0.9924], ["O", "2i", 0.0565, 0.9712, 0.1955], ["O", "2i", 0.0382, 0.6715, 0.7504], ["O", "2i", 0.1423, 0.4816, 0.0297], ["O", "2i", 0.1692, 0.5359, 0.2444], ["O", "2i", 0.1742, 0.1635, 0.8032], ["O", "2i", 0.148, 0.7465, 0.5597], ["O", "2i", 0.1878, 0.1375, 0.0847], ["O", "2i", 0.1839, 0.4833, 0.6708], ["O", "2i", 0.3837, 0.311, 0.9226]], "relaxed_in": "r²SCAN+rVV10", "starting_structure": "a measured one from the Crystallography Open Database"}, "values": {"electron_mass_mₑ": 24, "electron_masses_by_direction_mₑ": {"at 2° from b": 9.3, "at 5° from the normal to the ab plane": "over 50", "at 2° from the normal to the bc plane": "over 50"}, "electron_density_of_states_mass_mₑ": 11, "effective_density_of_conduction_states_at_300_K_per_cm3": 8.8e+20, "conduction_bottom_at": "Γ", "distance_to_the_next_conduction_band_eV": 0.06, "hole_mass_mₑ": "over 50", "hole_masses_by_direction_mₑ": {"at 10° from [1−11]": "over 50", "at 18° from [11−1]": "over 50", "at 16° from b": "over 50"}, "hole_density_of_states_mass_mₑ": 19, "effective_density_of_valence_states_at_300_K_per_cm3": 2.1e+21, "valence_top_at": "zone-boundary point k = (0.5, 0, −0.5)", "distance_to_the_next_valence_band_eV": 0.05}, "ground_state": {"method": "r²SCAN+rVV10", "program": "our DFT code", "energy_above_hull_meV_per_atom": 430, "magnetic_order_without_4f_moments": "none"}, "notes_on_the_results": {"notes": ["Electrons, whose edge lies at Γ: 9.31 mₑ at 2° from b, 87 at 5° from the normal to the ab plane and 160 at 2° from the normal to the bc plane, with a harmonic mean of 24.0. Their density-of-states mass, with all bands and valleys, is 10.7 mₑ. At the edge's own wavevector, the next band lies 0.13 eV higher. Among the states within 0.1 eV of the edge, that vertical distance falls to about 0.06 eV.", "The valence band comes within 0.02 eV of its top at Γ too.", "Holes, whose edge lies at the zone-boundary point k = (0.5, 0, −0.5): 98 mₑ at 10° from [1−11], 310 at 18° from [11−1] and 820 at 16° from b, with a harmonic mean of 210. Their band comes within 0.02 eV of that edge at Γ, where the gap counts as direct. Their density-of-states mass, with all bands and valleys, is 19.1 mₑ. At the edge's own wavevector, the next band lies 0.09 eV lower. Among the states within 0.1 eV of the edge, that vertical distance falls to about 0.05 eV.", "The remaining notes are on the crystal's structure and ground state.", "Its volume ends 6% smaller than in the measured structure from which it began. The calculation leaves out thermal and zero-point expansion."], "on_the_method": {"known_error": "We have no test on crystals of molecules or on bands as narrow as its electrons' and holes', whose masses depend strongly on the functional, and whose real carriers often hop as small polarons."}}, "run_times": {"this_property": ["Our DFT code, r²SCAN+rVV10 single point with band energies, 5 runs (76 atoms, 18 k-points): from 17 s (bands at 1 k-point) to 4.1 min (bands at 320 k-points) on 16 vCPUs (Intel Xeon), summing to 8.1 min.", "BoltzTraP2, band interpolation and Boltzmann transport (76 atoms, 6 bands, 62 irreducible k-points): 2 s on 4 vCPUs (AMD EPYC).", "Together these used 2.1 vCPU-hours."]}}